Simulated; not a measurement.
{"formula": "Zr4Fe7Ge6", "space_group": "Im-3m", "property": "Bader charges", "method": {"name": "r²SCAN, with Bader's analysis of the density", "program": "our DFT code", "known_error": "In our tests on over 100 crystals, our DFT code's and VASP's mean charges of an element differed by 0.01 e in the median, and by about 0.3 e at most, in perchlorates, where our DFT code's match a calculation with all the electrons."}, "notes": ["Sites are numbered by element in the order of the structure's list, and are given only where an element's atoms differ by 0.05 e or more.", "A Bader charge is not an oxidation state: in a salt it's usually smaller, and in an alloy it also counts how the atoms share the space.", "Our own script averages the atoms' charges, and gives any maximum of the density on a bond between two like atoms of a non-metal or metalloid to those atoms.", "Electrons between the atoms, as in an electride, count as an atom's unless the density has a maximum there.", "The remaining notes are on the crystal's structure and ground state.", "r²SCAN puts the magnetic metals Cr, Fe and Co too low in energy beside many of their compounds, so one that has been made can seem unstable, most of all where that element is among its competing phases.", "r²SCAN can give a metal moments that are too large, or that the real one lacks, and can choose the wrong order."], "caution": "The crystal's structure or ground state is in some doubt; see the notes after the results.", "structure": {"cell": {"a": 8.007}, "sites": [["Zr", "8c", 0.25, 0.25, 0.25], ["Fe", "2a", 0, 0, 0], ["Fe", "12d", 0.25, 0, 0.5], ["Ge", "12e", 0.3158, 0, 0]], "relaxed_in": "r²SCAN", "starting_structure": "a calculated one from the Alexandria database"}, "values": {"mean_charges_e": {"Zr": 1.53, "Fe": -0.14, "Ge": -0.85}, "charges_of_unlike_sites_e": {"Fe1": 0.17, "Fe2": -0.19}, "mean_basin_volumes_Å3": {"Zr": 13.8, "Fe": 13.2, "Ge": 18.2}}, "ground_state": {"method": "r²SCAN", "program": "our DFT code", "energy_above_hull_meV_per_atom": 71, "magnetic_order": "antiferromagnetic"}, "notes_on_the_results": {"notes": ["The remaining notes are on the crystal's structure and ground state.", "A non-collinear magnetic order, of which none was calculated, is likely to be lower.", "In its magnetic order, a distortion strains the crystal by up to 0.4% and shifts atoms by up to 0.01 Å, which is averaged out in the structure that is given."]}, "run_times": {"this_property": ["Our DFT code, r²SCAN single point with Bader charges (34 atoms, 256 k-points, spin-polarised): 2.3 min on 16 vCPUs (AMD EPYC)."]}}